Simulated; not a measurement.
{"formula": "C8H16N2O3", "space_group": "P-1", "property": "orbital make-up of the electronic states", "method": {"name": "r²SCAN+rVV10, with Löwdin's projections of the states", "program": "our DFT code", "known_error": "In our tests on 61 crystals, our DFT code and VASP agreed within 0.05 eV on a centre and 1 point on a share nine times in ten, but another choice of orbitals often changes a share by 10 to 60% of itself, and typically moves a centre by 0.1 eV, or by 0.3 for an early metal's d and 0.7 for a metal's p."}, "notes": ["Our DFT code projects the states on free atoms' orbitals, made orthogonal by Löwdin's method, and our own script averages over energy, so counts and shares are approximate.", "A shell's centre is the mean energy of the middle 80% of its filled states, over all its element's atoms, and its marks are the means around their 10% and 90% points. Its count includes its share of the bonds, so a formally empty shell has one too.", "What a shell has below the lowest energy that is counted, as in the 2s bands of N, O and F, is left out, so its count can be short.", "Energies are from the valence-band top, and states are counted down to −12 eV. A shell may have gaps between its marks, so its centre is a mean and needn't be a level. Weight in a distant band can pull a mark far out, and the centre too.", "The shares of the highest filled and the lowest empty state are means over any states that are degenerate with them. Those within 0.3 eV can differ, since a flatter band nearby can outweigh that state.", "The rest of the states lies in shells that aren't named, such as most elements' outer s, or in no orbital, as between the atoms.", "The remaining notes are on the crystal's structure and ground state.", "In a crystal of molecules, the gap in r²SCAN+rVV10 was typically 35 to 45% narrower than by G₀W₀ in our tests."], "caution": "The crystal's structure or ground state is in some doubt; see the notes after the results.", "values": {"filled_shells": {"C 2p": {"electrons_per_atom": 2.7, "centre_eV": -4.54, "lower_mark_eV": -8.3, "upper_mark_eV": -2.2}, "H 1s": {"electrons_per_atom": 0.6, "centre_eV": -4.97, "lower_mark_eV": -9.2, "upper_mark_eV": -2.1}, "O 2p": {"electrons_per_atom": 4.8, "centre_eV": -3.02, "lower_mark_eV": -6.9, "upper_mark_eV": -0.5}, "N 2p": {"electrons_per_atom": 3.7, "centre_eV": -4.86, "lower_mark_eV": -9.4, "upper_mark_eV": -0.5}}, "shares_within_0.3_eV_of_the_valence_band_top_percent": {"O 2p": 38, "N 2p": 36, "C 2p": 15, "H 1s": 8, "the rest": 3}, "shares_within_0.3_eV_of_the_conduction_band_bottom_percent": {"C 2p": 49, "O 2p": 17, "N 2p": 15, "H 1s": 9, "the rest": 11}, "shares_of_the_highest_filled_state_percent": {"O 2p": 39, "N 2p": 34, "C 2p": 16, "H 1s": 8, "the rest": 3}, "shares_of_the_lowest_empty_state_percent": {"C 2p": 47, "O 2p": 15, "N 2p": 15, "H 1s": 11, "the rest": 12}}, "structure": {"cell": {"a": 6.742, "b": 7.725, "c": 9.35, "alpha": 86.58, "beta": 79.83, "gamma": 72.39}, "sites": [["C", "2i", 0.0189, 0.0918, 0.2624], ["C", "2i", 0.1285, 1.014, 0.7657], ["C", "2i", 0.1461, 0.6225, 0.6044], ["C", "2i", 0.1901, 0.615, 0.8484], ["C", "2i", 0.2237, 0.0459, 0.1525], ["C", "2i", 0.2544, 0.4179, 0.7984], ["C", "2i", 0.2799, 0.4326, 0.6327], ["C", "2i", 0.3292, 0.972, 0.6536], ["H", "2i", 0.0637, 0.0518, 0.3696], ["H", "2i", 0.042, 0.1576, 0.7615], ["H", "2i", 0.0818, 0.64, 0.9517], ["H", "2i", 0.1654, 0.9844, 0.8756], ["H", "2i", 0.1269, 0.3601, 0.8398], ["H", "2i", 0.2034, 0.5788, 0.3181], ["H", "2i", 0.2282, 0.3349, 0.581], ["H", "2i", 0.2546, 0.3038, 0.1593], ["H", "2i", 0.2715, 0.6521, 0.1678], ["H", "2i", 0.2921, 1.0066, 0.5444], ["H", "2i", 0.3275, 0.6584, 0.858], ["H", "2i", 0.3972, 0.3356, 0.8362], ["H", "2i", 0.4207, 0.8286, 0.6545], ["H", "2i", 0.4309, 0.0504, 0.6748], ["H", "2i", 0.4438, 0.4191, 0.5835], ["H", "2i", 0.4513, 0.1493, 0.0431], ["O", "2i", 0.0987, 0.6873, 0.4866], ["O", "2i", 0.2565, 0.5409, 0.2166], ["O", "2i", 0.302, 0.8893, 0.1026], ["N", "2i", 0.086, 0.715, 0.7306], ["N", "2i", 0.3129, 0.1772, 0.1153]], "relaxed_in": "r²SCAN+rVV10", "starting_structure": "a measured one from the Crystallography Open Database"}, "ground_state": {"method": "r²SCAN+rVV10", "program": "our DFT code", "energy_above_hull_meV_per_atom": 88, "magnetic_order": "none"}, "notes_on_the_results": {"notes": ["The remaining notes are on the crystal's structure and ground state.", "Its volume ends 9% smaller and its cell's a ends 6% shorter than in the measured structure from which it began. The calculation leaves out thermal and zero-point expansion."]}, "run_times": {"this_property": ["Our DFT code, r²SCAN+rVV10 single point with density of states (58 atoms, 48 k-points, 432-point k-mesh for the density of states): 95 s on 16 vCPUs (AMD EPYC)."]}}